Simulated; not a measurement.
{"formula": "NaZn2InTe4", "space_group": "I-42m", "property": "effective masses", "method": {"name": "r²SCAN+rVV10 without spin–orbit coupling or phonons, as the bare bands' conductivity masses, averaged over each edge's carriers at 300 K", "program": "The DFT code and BoltzTraP2 26.3.1", "known_error": "In our tests against HSE06 with spin–orbit coupling, r²SCAN's mean masses were 8% off for the electrons of 12 semiconductors and 13% off for the holes of nine, which were mostly too light."}, "notes": ["A carrier's mass is the harmonic mean over directions.", "The distance to the next band is the least at one k-point, among the states within 0.1 eV of the edge.", "Spin–orbit coupling on its heavy atoms can change the masses markedly.", "Spin–orbit coupling splits a degenerate valence top, and can make the holes' density-of-states mass lighter.", "The remaining notes are on the crystal's structure and ground state.", "The gap in r²SCAN+rVV10 is typically 20 to 30% too narrow, by our tests.", "With spin–orbit coupling a gap in r²SCAN+rVV10 is usually too narrow, so it needn't be nearer the real one than the gap without."], "structure": {"cell": {"a": 6.377, "c": 12.741}, "sites": [["Na", "2a", 0, 0, 0], ["Zn", "4d", 0, 0.5, 0.25], ["In", "2b", 0, 0, 0.5], ["Te", "8i", 0.2413, 0.2413, 0.3617]], "relaxed_in": "r²SCAN+rVV10", "starting_structure": "a calculated one, made by putting other elements into a structure from the Materials Project or the Crystallography Open Database and relaxing it with the learned potential PET-OMat"}, "values": {"electron_mass_mₑ": 0.16, "electron_masses_by_direction_mₑ": {"in the ab plane": 0.15, "along c": 0.16}, "electron_density_of_states_mass_mₑ": 0.15, "effective_density_of_conduction_states_at_300_K_per_cm3": 1.4e+18, "conduction_bottom_at": "Γ", "distance_to_the_next_conduction_band_eV": 1.27, "hole_mass_mₑ": 0.76, "hole_masses_by_direction_mₑ": {"in the ab plane": 0.74, "along c": 0.8}, "hole_density_of_states_mass_mₑ": 1.6, "effective_density_of_valence_states_at_300_K_per_cm3": 5.3e+19, "valence_top_at": "Γ", "distance_to_the_next_valence_band_eV": 0.0}, "ground_state": {"method": "r²SCAN+rVV10", "program": "dft", "energy_above_hull_meV_per_atom": 59, "magnetic_order": "none"}, "notes_on_the_results": {"notes": ["Two bands meet at the valence top, to within 5 meV."]}, "run_times": {"this_property": ["r²SCAN+rVV10 single point with band energies (8 atoms, 32 k-points, bands at 27 k-points): 11 s on 4 vCPUs (Intel Xeon).", "r²SCAN+rVV10 single point with band energies, 5 runs (8 atoms, 32 k-points): from 17 s (bands at 140 k-points) to 34 s (bands at 258 k-points) on 16 vCPUs (Intel Xeon), summing to 2.0 min.", "BoltzTraP2, band interpolation and Boltzmann transport (8 atoms, 4 bands, 619 irreducible k-points): 13 s on 4 vCPUs (AMD EPYC).", "Together these used 34 vCPU-minutes."]}}